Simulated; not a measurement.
{"formula": "ZrPtIn", "space_group": "P-62c", "property": "plasma frequency and Fermi velocity", "method": {"name": "r²SCAN", "program": "The DFT code and BoltzTraP2 26.3.1", "known_error": "In our tests on 28 metals, its plasma frequencies missed the measured ones by 13% in the median and were mostly too high, most of all in the magnets Fe and FeSn, at 1.7 and 2.6 times the measured."}, "notes": ["BoltzTraP2 interpolated the bands from 6084 irreducible k-points. The sums over the Fermi surface are at 300 K, without spin–orbit coupling. The plasma frequency is Drude's, unscreened. All electrons are taken to have one mean free path λ, which isn't calculated. Correlations that make electrons heavier are left out."], "caution": "The crystal's structure or ground state is in some doubt; see the notes after the results.", "structure": {"cell": {"a": 7.458, "c": 7.29}, "sites": [["Zr", "6h", 0.019, 0.4088, 0.25], ["Pt", "2b", 0, 0, 0.25], ["Pt", "4f", "1/3", "2/3", 0.5364], ["In", "6g", 0.7309, 0, 0]], "relaxed_in": "r²SCAN", "starting_structure": "a calculated one from the Open Quantum Materials Database"}, "values": {"plasma_frequency_eV": 1.51, "rms_fermi_velocity_1e5_m_per_s": 2.1, "resistivity_times_mean_free_path_1e-16_ohm_m2": 49.1, "lowest_plasma_frequency_eV": 1.03, "highest_plasma_frequency_eV": 2.17, "resistivity_times_mean_free_path_along_best_axis_1e-16_ohm_m2": 27.1, "resistivity_times_mean_free_path_along_worst_axis_1e-16_ohm_m2": 82.9}, "ground_state": {"method": "r²SCAN", "program": "dft", "energy_above_hull_meV_per_atom": 0, "magnetic_order": "none"}, "notes_on_the_results": {"notes": ["The plasma frequency is 1.03 eV in the ab plane and 2.17 along c, with a root mean square of 1.51. On their own k-mesh, these sums have 0.39 states per eV and atom at the Fermi level.", "The resistivity times λ is 82.9 × 10⁻¹⁶ Ω m² in the ab plane and 27.1 along c, with a harmonic mean of 49.1.", "The remaining notes are on the crystal's structure and ground state.", "Learned potentials relaxed some other structures of this formula and put them higher, and DFT didn't calculate them, so one may still be lower.", "Spin–orbit coupling takes the ground state's density of states at the Fermi level from 0.35 to 0.26 per eV per atom."]}, "run_times": {"this_property": ["r²SCAN single point with band energies, 21 runs (18 atoms, 162 k-points): from 17 s (bands at 32 k-points) to 4.9 min (bands at 869 k-points) on 16 vCPUs, summing to 39 min.", "BoltzTraP2, band interpolation and Boltzmann transport, 6 runs (18 atoms): from 2 s (7 bands, 32 irreducible k-points) to 45 s (8 bands, 2,280 irreducible k-points) on 4 vCPUs (Intel Xeon), summing to 63 s.", "BoltzTraP2, band interpolation and Boltzmann transport (18 atoms, 8 bands, 6,084 irreducible k-points): 4.1 min on 32 vCPUs (AMD EPYC).", "Together these used 13 vCPU-hours."]}}